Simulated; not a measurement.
{"formula": "Cs2LiVF6", "space_group": "C2/m", "property": "orbital make-up of the electronic states", "method": {"name": "r²SCAN+U (U = 1 eV on V), with Löwdin's projections of the states", "program": "our DFT code", "known_error": "In our tests on eleven compounds of Cr to Ni, VASP's U, which acts on other orbitals than our DFT code's, gave the d states 1 to 9 points more of the valence edge, in one made the lowest empty state another band's, and moved the d states' centre up by up to 0.4 eV and the anion's p down by up to 0.6 in the five where those were compared, while another choice of orbitals often changes a share by 10 to 60% of itself."}, "notes": ["Our DFT code projects the states on free atoms' orbitals, made orthogonal by Löwdin's method, and our own script averages over energy, so counts and shares are approximate.", "A shell's centre is the mean energy of the middle 80% of its filled states, over all its element's atoms, and its marks are the means around their 10% and 90% points. Its count includes its share of the bonds, so a formally empty shell has one too.", "What a shell has below the lowest energy that is counted, as in the 2s bands of N, O and F, is left out, so its count can be short.", "Energies are from the valence-band top, and states are counted down to −12 eV, or −17 for Cs 5p. A shell may have gaps between its marks, so its centre is a mean and needn't be a level. Weight in a distant band can pull a mark far out, and the centre too.", "The U lowers the filled states of the shell that it acts on and raises the empty ones, so these figures depend on its size.", "The shares of the highest filled and the lowest empty state are means over any states that are degenerate with them. Those within 0.3 eV can differ, since a flatter band nearby can outweigh that state.", "The rest of the states lies in shells that aren't named, such as most elements' outer s, or in no orbital, as between the atoms. Most metals' empty p shells aren't projected on, so their neighbours' counts and shares take in part of that weight.", "The empty d shell of Cs isn't projected on, so the other atoms' shares take in part of that weight.", "These states are calculated without spin–orbit coupling, which would split Cs 5p.", "The remaining notes are on the crystal's structure and ground state.", "In our tests on five chlorides and bromides, the gap in r²SCAN with a U was up to 1.5 eV too narrow. We have tested no fluoride, whose gap may be several eV too narrow.", "r²SCAN+U can choose the wrong magnetic order, or give one to a crystal that really has none.", "With a U, an order of the d orbitals can distort a crystal far more than it really does."], "caution": "The crystal's structure or ground state is in some doubt; see the notes after the results.", "values": {"filled_shells": {"Cs 5p": {"electrons_per_atom": 6.0, "centre_eV": -7.58, "lower_mark_eV": -7.9, "upper_mark_eV": -6.3}, "V 3d": {"electrons_per_atom": 3.0, "centre_eV": -2.45, "lower_mark_eV": -5.7, "upper_mark_eV": 0.0}, "F 2p": {"electrons_per_atom": 5.7, "centre_eV": -4.51, "lower_mark_eV": -5.7, "upper_mark_eV": -3.6}}, "shares_within_0.3_eV_of_the_valence_band_top_percent": {"V 3d": 79, "F 2p": 19, "the rest": 2}, "shares_within_0.3_eV_of_the_conduction_band_bottom_percent": {"V 3d": 88, "F 2p": 11, "the rest": 1}, "shares_of_the_highest_filled_state_percent": {"V 3d": 78, "F 2p": 21, "the rest": 1}, "shares_of_the_lowest_empty_state_percent": {"V 3d": 88, "F 2p": 10, "the rest": 2}, "other_spins_edge_below_the_valence_band_top_eV": 3.45, "other_spins_edge_above_the_conduction_band_bottom_eV": 1.23, "top_and_bottom_have_opposite_spins": false}, "structure": {"cell": {"a": 10.875, "b": 6.216, "c": 5.099, "beta": 90.23}, "sites": [["Cs", "4i", 0.333, 0, 0.2241], ["Li", "2a", 0, 0, 0], ["V", "2c", 0, 0, 0.5], ["F", "4i", 0.1399, 0, 0.745], ["F", "8j", 0.0704, 0.2118, 0.2672]], "relaxed_in": "r²SCAN+U (U = 1 eV on V)", "starting_structure": "a calculated one, made by putting other elements into a structure from the Materials Project or the Crystallography Open Database and relaxing it with the learned potential PET-OMat"}, "ground_state": {"method": "r²SCAN+U", "program": "our DFT code", "energy_above_hull_meV_per_atom": 14, "magnetic_order": "ferromagnetic", "kind_of_order_is_decided_in_this_method": false}, "notes_on_the_results": {"notes": ["The highest energy at which Cs 5p holds most of the states is −7.22 eV, and the next band begins 1.10 eV above that.", "The remaining notes are on the crystal's structure and ground state.", "The crystal's structure is within 0.1 Å of space group P-3m1.", "The crystal's relaxation began in space group P-3m1 with 10 atoms in the primitive cell, and didn't keep that symmetry.", "The magnetic order is undecided, since the lowest states are too close to rank with confidence.", "The gap depends on the order: in r²SCAN+U and on the same k-points, another state, with opposed spins and no net moment, has a gap that is 0.08 eV wider.", "The electrons with a U may settle in several states, and this is the lowest that a search found in this cell."]}, "run_times": {"this_property": ["Our DFT code, r²SCAN+U single point with density of states (10 atoms, 5×5×5 k-mesh, 11×11×11 k-mesh for the density of states, spin-polarised): 28 s on 16 vCPUs (AMD EPYC)."]}}